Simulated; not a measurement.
{"formula": "ZnAu2(CN)8·8H2O", "space_group": "P-1", "property": "effective masses", "method": {"name": "r²SCAN+rVV10 without spin–orbit coupling or phonons, as the bare bands' conductivity masses, averaged over each edge's carriers at 300 K", "program": "The DFT code and BoltzTraP2 26.3.1"}, "notes": ["A carrier's mass is the harmonic mean over directions.", "The distance to the next band is the least at one k-point, among the states within 0.1 eV of the edge.", "A density-of-states mass gives the effective density of states at 300 K, and can lie under the conductivity mass where a band isn't parabolic.", "Values are capped at 50 mₑ. A heavier mass is only rough, and the interpolation's noise can make it far too light.", "Coordinates of k are in the reciprocal axes of the conventional cell.", "The remaining notes are on the crystal's structure and ground state.", "In our tests on compounds of Rh, Ir, Pd, Pt or Au with oxygen or a halogen, the gap in r²SCAN+rVV10 was typically 30 to 50% narrower than HSE06's, which may itself be too wide."], "caution": "Some of these results are doubtful; see the notes after them.", "structure": {"cell": {"a": 6.369, "b": 8.289, "c": 10.159, "alpha": 93.61, "beta": 104.9, "gamma": 99.47}, "sites": [["Zn", "1a", 0, 0, 0], ["Au", "1f", 0.5, 0, 0.5], ["Au", "1g", 0, 0.5, 0.5], ["C", "2i", 0.01, 0.4241, 0.6832], ["C", "2i", 0.0967, 0.7309, 0.5893], ["C", "2i", 0.3233, 0.0063, 0.3081], ["C", "2i", 0.4531, 0.2246, 0.5519], ["O", "2i", 0.0151, 0.2547, 0.0304], ["O", "2i", 0.2613, 0.0285, 0.9123], ["O", "2i", 0.3974, 0.4476, 0.163], ["O", "2i", 0.4154, 0.7034, 0.0027], ["N", "2i", 0.0215, 0.3826, 0.7906], ["N", "2i", 0.1523, 0.8645, 0.642], ["N", "2i", 0.2242, 0.0099, 0.1966], ["N", "2i", 0.4291, 0.3553, 0.5834], ["H", "2i", 0.0195, 0.3016, 0.9439], ["H", "2i", 0.1461, 0.3202, 0.0986], ["H", "2i", 0.2307, -0.0051, 0.8148], ["H", "2i", 0.2672, 0.7299, 0.9752], ["H", "2i", 0.3834, 0.1248, 0.9384], ["H", "2i", 0.4051, 0.6181, 0.0651], ["H", "2i", 0.4702, 0.4932, 0.2576], ["H", "2i", 0.4975, 0.3906, 0.1259]], "relaxed_in": "r²SCAN+rVV10", "starting_structure": "a measured one from the Crystallography Open Database"}, "values": {"electron_mass_mₑ": 3.1, "electron_masses_by_direction_mₑ": {"at 9° from b": 1.4, "at 18° from the normal to the bc plane": 4.2, "normal to the ab plane": "over 50"}, "electron_density_of_states_mass_mₑ": 4.6, "effective_density_of_conduction_states_at_300_K_per_cm3": 2.5e+20, "conduction_bottom_at": "zone-boundary point k = (0.5, 0, 0)", "distance_to_the_next_conduction_band_eV": 0.11, "hole_mass_mₑ": 37, "hole_masses_by_direction_mₑ": {"at 2° from a": 14, "at 7° from the normal to the ac plane": "over 50", "normal to the ab plane": "over 50"}, "hole_density_of_states_mass_mₑ": 14, "effective_density_of_valence_states_at_300_K_per_cm3": 1.4e+21, "valence_top_at": "zone-boundary point k = (−0.5, 0.5, 0.5)", "distance_to_the_next_valence_band_eV": 0.44}, "ground_state": {"method": "r²SCAN+rVV10", "program": "dft", "energy_above_hull_meV_per_atom": 298, "magnetic_order": "none"}, "notes_on_the_results": {"notes": ["Electrons, whose edge lies at the zone-boundary point k = (0.5, 0, 0): 1.40 mₑ at 9° from b, 4.17 at 18° from the normal to the bc plane and 820 normal to the ab plane, with a harmonic mean of 3.15. Their density-of-states mass, with all bands and valleys, is 4.59 mₑ. At the edge's own wavevector, the next band lies 0.19 eV higher. Among the states within 0.1 eV of the edge, that vertical distance falls to about 0.11 eV.", "Holes, whose edge lies at the zone-boundary point k = (−0.5, 0.5, 0.5): 13.8 mₑ at 2° from a, 120 at 7° from the normal to the ac plane and 5000 normal to the ab plane, with a harmonic mean of 37.1. Their density-of-states mass, with all bands and valleys, is 14.3 mₑ. At the edge's own wavevector, the next band lies 0.53 eV lower. Among the states within 0.1 eV of the edge, that vertical distance falls to about 0.44 eV.", "The remaining notes are on the crystal's structure and ground state.", "Its volume ends 6% smaller than in the measured structure from which it began. The calculation leaves out thermal and zero-point expansion."], "on_the_method": {"known_error": "We have no test on bands as narrow as its electrons' and holes', whose masses depend strongly on the functional, and whose real carriers often hop as small polarons."}}, "run_times": {"this_property": ["r²SCAN+rVV10 single point with band energies, 5 runs (43 atoms, 24 k-points): from 18 s (bands at 58 k-points) to 42 s (bands at 320 k-points) on 16 vCPUs (AMD EPYC), summing to 2.8 min.", "BoltzTraP2, band interpolation and Boltzmann transport (43 atoms, 5 bands, 512 irreducible k-points): 5 s on 4 vCPUs (Intel Xeon).", "Together these used 44 vCPU-minutes."]}}